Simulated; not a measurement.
{"formula": "CaRh2IrGa4", "space_group": "R-3m", "property": "optical response and colour of a metal", "method": {"name": "r²SCAN", "program": "dft", "known_error": "In our tests on 21 metals, its reflectance near 633 nm missed the measured one by 4 percentage points in the median, but by 19 to 28 in copper, TiN and AuAl₂, and in an earlier test by 38 in VN."}, "notes": ["The spectrum is that of independent particles, without local fields or spin–orbit coupling. The free electrons' damping isn't calculated, but taken as 0.1 eV. The transitions between bands are smeared by 0.1 eV, and their lifetimes, which would smooth peaks and dips, are left out.", "A reflectance is a flat surface's at normal incidence, and the colour is that of its mirror reflection in daylight. They and ε are means over polarisations. The film is free-standing and has that mean ε, and the sunlight is AM1.5G. The sphere is far smaller than the wavelength, and a value for a range is a mean over photon energy. The dip is the lowest clear local minimum from 390 to 750 nm, and its place is only rough.", "The lowest plasmon is taken as the first energy at which ε₁ rises through zero with an ε₂ under 2, or under 5 if that zero is sharp. The strongest peak of energy loss can lie far higher. Over 8 eV ε₁ often grazes zero, so the plasmon can be many eV wide, and another zero could have counted. Its energy hasn't been tested against measurement."], "structure": {"cell": {"a": 4.187, "c": 26.733}, "sites": [["Ca", "3a", 0, 0, 0], ["Rh", "6c", 0, 0, 0.234], ["Ir", "3b", 0, 0, 0.5], ["Ga", "6c", 0, 0, 0.1321], ["Ga", "6c", 0, 0, 0.4037]], "relaxed_in": "r²SCAN", "starting_structure": "a calculated one from the Alexandria database"}, "values": {"unscreened_plasma_energy_of_free_electrons_eV": 3.9, "least_unscreened_plasma_energy_over_polarisations_eV": 1.33, "polarisation_of_plasmon_and_onset": "across c", "lowest_plasmon_eV": 17.15, "interband_onset_eV": null, "reflectance_percent": {"450 nm": 44, "550 nm": 53, "633 nm": 53, "650 nm": 52}, "permittivity_at_633_nm": {"ε1": 3.1, "ε2": 20}, "dip_in_reflectance": {"wavelength_nm": 420, "reflectance_percent": 41}, "interband_ε2": {"0.5 eV": 31, "0.75 eV": 37, "1 eV": 26, "1.25 eV": 22, "1.5 eV": 19, "2 eV": 20, "3 eV": 11, "5 eV": 5.5}, "colour_CIELAB": {"L*": 78, "a*": -2, "b*": 8, "C*": 9}, "sunlight_absorbed_by_an_opaque_piece_percent": 46, "daylight_through_a_10_nm_film_percent": 26, "width_of_hyperbolic_range_eV": 0.0, "absorption_of_a_small_sphere_in_water_um2_per_um3": {"400 to 700 nm": 18, "700 to 1350 nm": 5.6}, "mean_interband_ε2_from_800_to_2500_nm": 27}, "ground_state": {"method": "r²SCAN", "program": "dft", "energy_above_hull_meV_per_atom": 97, "magnetic_order": "none"}, "notes_on_the_results": {"notes": ["The free electrons' plasma energy is 3.90 eV (4.7 across c and 1.3 along c). The plasmon is given for light polarised across c, where the crystal conducts best. That polarisation's ε₁ first rises through zero at 2.83 eV, but with an ε₂ of 11 that is too damped to count as a plasmon. The lowest zero that is sharp, or has little loss, is the plasmon at 17.15 eV.", "Up to 8 eV, the mean ε₂ of the transitions between bands has a local peak of 37 at 0.7 eV. For light polarised across c, the ε₂ of the transitions between bands is already over 1 at 0.3 eV, the lowest energy that is looked at, so no onset is given. A clear window, in which it stays under 1 just above the plasmon, is looked for only where the plasmon lies under 5 eV.", "At 633 nm, by axis, ε is −1.7 + 19i across c and 13 + 20i along c. Depending on the polarisation, it reflects 55% across c and 49% along c, a contrast of 6 points.", "Between 0.5 and 5 eV, a small sphere of it in water absorbs with its most prominent peak at 4.79 eV, where its cross-section for each volume is 58 μm² per μm³ and ε is 0.21 + 5.6i for the polarisation that absorbs most. The sphere's plasmon needs ε₁ near −3.5 and a small ε₂.", "From 0.3 eV, the lowest energy that is looked at, to 2.83 eV, ε₁ is negative for one polarisation and positive for another, and that is the widest of several such stretches. But to count as hyperbolic it has to be larger in size than ε₂ in both, and no such range is 0.05 eV wide. Within that stretch it comes nearest at 0.49 eV, where ε is −43 + 51i across c and 22 + 26i along c."]}, "run_times": {"this_property": ["r²SCAN single point with independent-particle optics (8 atoms, 512 k-points, 119 bands, k·p interpolation between the k-points): 2.0 min on 4 vCPUs (Intel Xeon)."]}}